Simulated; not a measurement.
{"formula": "BiZnInS4", "space_group": "Imma", "property": "Seebeck coefficient against doping and temperature", "of": {"carriers": "holes"}, "method": {"name": "Boltzmann equation at a constant relaxation time, on HSE06's bands with spin–orbit coupling, as our own script fitted them to its levels and r²SCAN's", "program": "The DFT code and BoltzTraP2 26.3.1", "known_error": "In our tests on 16 doped crystals with gaps under 1 eV in r²SCAN, it missed 66 measured coefficients by 20 μV/K in the median, and nine in ten by under 70."}, "notes": ["BoltzTraP2 interpolated the bands from 408 k-points that symmetry leaves distinct, and misses further points near the edges by about 1 meV.", "Each mass is that of one parabolic band with as many holes and the same conductivity or Seebeck coefficient.", "The values without an axis are for grains of all orientations side by side.", "While one sign of carrier conducts, the coefficient depends on how the relaxation time changes with energy, and not on its length. The second set of values has scattering in proportion to the density of states, which in doped crystals missed measurements by more, nearly always falling short, and sometimes had the wrong sign.", "The highest power factor is sought among the dopings of 10¹⁷ to 10²¹ per cm³ that give the coefficient the carriers' own sign, and leave the Fermi level within 0.5 eV of the gap.", "Doping only moves the Fermi level in the static crystal's bands, which is crude at 10²¹ per cm³. Phonon drag and polarons are left out, and whether the crystal can be so doped or so heated isn't calculated."], "caution": "Some of these results are doubtful; see the notes after them.", "structure": {"cell": {"a": 7.667, "b": 7.771, "c": 10.941}, "sites": [["Bi", "4c", 0.25, 0.25, 0.25], ["Zn", "4e", 0, 0.25, 0.6277], ["In", "4a", 0, 0, 0], ["S", "8h", 0, 0.0084, 0.7586], ["S", "8i", 0.2382, 0.25, 0.9949]], "relaxed_in": "r²SCAN", "starting_structure": "a calculated one from the Alexandria database"}, "values": {"net_doping_per_cm3": [1e+18, 1e+19, 1e+20, 1e+21], "seebeck_coefficient_microvolt_per_K": {"300 K": [646, 448, 258, 84], "600 K": [725, 526, 329, 139], "900 K": [744, 563, 365, 170]}, "seebeck_coefficient_with_scattering_by_density_of_states_microvolt_per_K": {"300 K": [519, 325, 163, 63], "600 K": [666, 468, 278, 122], "900 K": [292, 529, 340, 162]}, "seebeck_coefficient_by_axis_microvolt_per_K": {"a": {"300 K": [656, 458, 262, 67], "600 K": [713, 514, 316, 121], "900 K": [724, 550, 352, 157]}, "b": {"300 K": [675, 476, 277, 91], "600 K": [736, 538, 339, 145], "900 K": [755, 569, 370, 172]}, "c": {"300 K": [600, 404, 226, 94], "600 K": [720, 522, 327, 149], "900 K": [750, 568, 371, 180]}}, "conductivity_over_relaxation_time_1e18_per_ohm_m_s": {"300 K": [0.033, 0.33, 3.2, 28], "600 K": [0.028, 0.28, 2.8, 25], "900 K": [0.025, 0.25, 2.5, 23]}, "conductivity_over_relaxation_time_by_axis_1e18_per_ohm_m_s": {"a": {"300 K": [0.031, 0.31, 3.2, 27], "600 K": [0.026, 0.26, 2.6, 22], "900 K": [0.023, 0.22, 2.2, 19]}, "b": {"300 K": [0.036, 0.37, 3.8, 37], "600 K": [0.036, 0.36, 3.6, 35], "900 K": [0.034, 0.34, 3.4, 32]}, "c": {"300 K": [0.03, 0.3, 2.6, 19], "600 K": [0.021, 0.21, 2.1, 19], "900 K": [0.02, 0.19, 1.9, 18]}}, "undoped_seebeck_coefficient_microvolt_per_K": {"900 K": -398}, "undoped_seebeck_coefficient_with_scattering_by_density_of_states_microvolt_per_K": {"900 K": -654}, "undoped_seebeck_coefficient_by_axis_microvolt_per_K": {"a": {"900 K": -481}, "b": {"900 K": -294}, "c": {"900 K": -408}}, "undoped_conductivity_over_relaxation_time_1e18_per_ohm_m_s": {"900 K": 0.0063}, "undoped_conductivity_over_relaxation_time_by_axis_1e18_per_ohm_m_s": {"a": {"900 K": 0.0075}, "b": {"900 K": 0.0065}, "c": {"900 K": 0.0048}}, "undoped_carriers_of_each_sign_per_cm3": {"900 K": 4.8e+16}, "fermi_level_below_the_valence_band_top_eV": {"300 K": [-0.11, -0.05, 0.01, 0.11], "600 K": [-0.3, -0.18, -0.06, 0.09], "900 K": [-0.5, -0.33, -0.14, 0.06]}, "conductivity_mass_in_electron_masses": {"300 K": [0.86, 0.86, 0.88, 1.0], "600 K": [1.0, 1.0, 1.0, 1.1], "900 K": [1.1, 1.1, 1.1, 1.2]}, "seebeck_mass_in_electron_masses": {"300 K": [3.3, 3.3, 3.4, 2.9], "600 K": [3.0, 3.0, 3.0, 2.7], "900 K": [2.7, 2.7, 2.6, 2.4]}, "highest_power_factor_over_relaxation_time_1e10_W_per_m_K2_s": {"300 K": 27, "600 K": 51, "900 K": 67}, "doping_at_that_power_factor_per_cm3": {"300 K": 3e+20, "600 K": 7e+20, "900 K": 9e+20}, "seebeck_coefficient_at_that_power_factor_microvolt_per_K": {"300 K": 162, "600 K": 172, "900 K": 179}, "gap_of_these_bands_eV": 1.2}, "ground_state": {"method": "r²SCAN", "program": "dft", "energy_above_hull_meV_per_atom": 71, "magnetic_order": "none"}, "notes_on_the_results": {"notes": ["The bands are r²SCAN's, corrected by a fit to HSE06's own levels at 36 k-points. Near the edges the fit misses a point that is left out of it by about 2 meV, on average.", "The bands have a gap of 1.20 eV, against a gap of 0.79 eV in r²SCAN with spin–orbit coupling.", "Within 0.3 eV of their top, the valence bands have maxima at the zone-boundary point k = (0, 0, 1) (one valley) and at a point near k = (0.26, 0.57, 0) (4 valleys, 0.03 eV lower). Here k is in the reciprocal axes of the conventional cell. Valleys with a barrier of under 15 meV between them count as one.", "The undoped crystal's own electrons and holes change the coefficient by 10 μV/K or more up to 10¹⁸ per cm³ at 900 K, and the second set's often at heavier doping and lower temperature too. Those values hang on the gap, and on giving electrons and holes the same relaxation time.", "The undoped values hang on the gap, and the coefficient above all on the assumption that electrons and holes have the same relaxation time. At 900 K they hold only for a perfect crystal, since a real one's defects can outnumber so few carriers. At 300 and 600 K the gap is too wide for the sums to give them.", "The remaining notes are on the crystal's structure and ground state.", "Spin–orbit coupling narrows the gap in r²SCAN little, if at all. In our tests on such compounds of Pb, Bi or Po, that gap was typically 20 to 30% narrower than HSE06's, which may itself be too wide."]}, "run_times": {"this_property": ["r²SCAN+SOC single point with band energies, 8 runs (14 atoms, 72 k-points): from 20 s (bands at 6 k-points) to 85 s (bands at 85 k-points) on 16 vCPUs (Intel Xeon), summing to 6.3 min.", "Gaussian-process model of a hybrid's correction to the bands, 3 runs: 1 s each on 4 vCPUs (AMD EPYC), summing to 3 s.", "HSE06+SOC single point with band energies, 2 runs (14 atoms, 16 k-points, light settings): 79 s (bands at 18 k-points) and 3.1 min (bands at 12 k-points) on 16 vCPUs.", "BoltzTraP2, band interpolation and Boltzmann transport (14 atoms, 9 bands, 408 irreducible k-points): 3 s on 4 vCPUs (AMD EPYC).", "BoltzTraP2, band interpolation and search for valleys (14 atoms, 9 bands, 408 irreducible k-points): 2 s on 4 vCPUs (AMD EPYC).", "Together these used 2.9 vCPU-hours."]}}